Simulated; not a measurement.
{"formula": "DyCu2In", "space_group": "Fm-3m", "property": "relaxed structure and formation energy", "method": {"name": "r²SCAN", "program": "our DFT code", "known_error": "On compounds of trivalent lanthanides with 4f in the core in our tests, it missed measured volumes by 1.5% and five formation enthalpies by 0.1 eV per atom on average. Its competing phases and elements may have used one too. Put on one zero, their energies agreed within 0.13 meV per atom in nine of ten, but about one magnetic run in fifty ended in another state."}, "notes": ["A learned potential took the relaxation's first steps, and DFT finished it. No distortion of lower symmetry was looked for, except any that an order of spins or orbitals brings, so the crystal may be unstable against one.", "The hull is built from a list of measured and predicted phases of these elements, in the same method. Most of those were relaxed by a learned potential and then loosely by DFT, which in a few left the potential's cell as it was.", "The states at the Fermi level are averaged over about 0.1 eV.", "The formation energy is relative to hcp Dy (taken without spin, though weak 5d moments would lower it by about 20 meV per atom), fcc Cu and tetragonal In.", "Our list of phases has no other structure of this formula, so none was compared.", "Dy is calculated as trivalent, with its 4f electrons held in the core, so their moment and levels are left out. Its PAW file is pslibrary's, regenerated with an added f projector that was set by agreement with VASP.", "Holding 4f in the core leaves false steps in formation energy from one lanthanide to the next. The energy above the hull mostly cancels these steps. A frozen 4f shell overstates the lanthanides' contraction. In our r²SCAN tests against measured cells, insulators' volumes were typically 2% too large with Pr or Nd and 1 to 2% too small with Dy to Tm, against 0.5% too large with Y, La or Lu."], "structure": {"cell": {"a": 6.571}, "sites": [["Dy", "4a", 0, 0, 0], ["Cu", "8c", 0.25, 0.25, 0.25], ["In", "4b", 0.5, 0.5, 0.5]], "relaxed_in": "r²SCAN", "before_relaxation": {"source": "a measured one from the Crystallography Open Database", "space_group": "Fm-3m", "cell": {"a": 6.593}, "sites": [["Dy", "4a", 0, 0, 0], ["Cu", "8c", 0.25, 0.25, 0.25], ["In", "4b", 0.5, 0.5, 0.5]]}}, "values": {"formation_energy_eV_per_atom": -0.386, "energy_above_hull_meV_per_atom": 30, "band_gap_eV": 0.0, "states_at_fermi_level_per_eV_per_atom": 0.32, "unenhanced_sommerfeld_coefficient_mJ_per_K2_per_mol_of_atoms": 0.76, "density_g_per_cm3": 9.47, "volume_Å3_per_atom": 17.74, "magnetic_order_without_4f_moments": "none", "dimensions_of_bonding": 3, "is_polar": false, "nearest_neighbours_Å": {"Cu–In": 2.85, "Dy–Cu": 2.85}, "neighbours": {"Dy": "8 Cu at 2.85 Å and 6 In at 3.29 Å", "Cu": "4 Dy at 2.85 Å, 4 In at 2.85 Å and 6 Cu at 3.29 Å", "In": "8 Cu at 2.85 Å and 6 Dy at 3.29 Å"}, "lowest_mixture_of_other_formulas": [{"formula": "DyCu4In", "space_group": "F-43m", "share_of_atoms": 0.5, "formation_energy_eV_per_atom": -0.323, "structure_is_from": "the Materials Project"}, {"formula": "DyCuIn", "space_group": "P-62m", "share_of_atoms": 0.5, "formation_energy_eV_per_atom": -0.508, "structure_is_from": "the Materials Project"}], "energy_above_that_mixture_meV_per_atom": 30}, "measured": ["Measured at an unlisted temperature: a = 6.593 Å (Dopovidi Akademii Nauk Ukrains'koi RSR, Seriya B: Geologichni, Khimichni ta Biologichni Nauki, page 34, 1984; COD 1524624). The relaxed volume is 1.0% smaller.", "Measured: volume 17.91 Å³/atom (diffraction)."], "notes_on_the_results": {"notes": ["The relaxed crystal is itself among the listed phases, one from the Materials Project, and the Materials Project or the COD lists a sample in its space group.", "No lower state came from starting with parallel spins."]}, "run_times": {"relaxation_and_ground_state": ["The learned potential PET-OMat, first guess at the structure, which DFT may not use (4 atoms): 7 s on 4 vCPUs (Intel Xeon).", "Our DFT code, r²SCAN single point, 4 runs (4 atoms): from 6 s (432 k-points, light settings) to 7 s (432 k-points, spin-polarised, light settings) on 4 vCPUs (AMD EPYC), summing to 26 s.", "Our DFT code, r²SCAN relaxation, 2 runs (4 atoms): 7 s (8×8×8 k-mesh, 5 steps) and 11 s (14×14×14 k-mesh, 4 steps) on 4 vCPUs (AMD EPYC).", "Our DFT code, r²SCAN single point with band energies (4 atoms, 9×9×9 k-mesh, bands at 108 k-points): 8 s on 4 vCPUs (AMD EPYC).", "Together these used 3.9 vCPU-minutes."]}}